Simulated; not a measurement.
{"material": "NbB₂ on BAs(001)", "family": "semiconductors under one contact", "design": {"semiconductor": "BAs", "face": "(001)", "contact": "NbB2"}, "name": "NbB₂ on BAs(001)", "semiconductor": "BAs", "semiconductor_face": "(001)", "contact": "NbB2", "contact_structure": "AlB₂ type", "contact_space_group": "P6/mmm", "spin": "none, so any magnetic order is left out", "terminating_element": null, "segregated_element": null, "method": "Periodic cells of alternating semiconductor and contact, each with two interfaces and its own orientation of the contact, which takes the strain. The learned potential PET-MAD chose each cell's endings and arrangement. Our DFT code then relaxed all but the semiconductor's middle in r²SCAN (PAW, 480 eV). A barrier joins r²SCAN's Fermi level to the bulk's HSE06 band edges through the electrostatic potential in that middle, with spin–orbit coupling in the valence edge. It and the interface energy are means of the cell's two interfaces. The interface energy is against the bulk semiconductor and the strained contact, whose strain energy is the learned potential's, at the chemical potentials given, which are in the middle of any range that is left free, and against the pure element for any added atoms. That with no reservoir has each cell at the potentials that favour it least, of those that the two crystals allow. A relaxation has settled once its forces are under 0.12 eV/Å and the next step promises under 0.03 eV, or once they are under 0.35 eV/Å and two steps have gained under 0.03 eV.", "check_against_measurements": {"summary": "The calculated electron barriers were compared with 84 published values, for cleanly laid metals and a few silicides on 16 semiconductors, and their difference between two semiconductors under one contact was 0.42 eV off (root mean square), or 0.38 eV without two partly finished cases. Diamond, SiC, GaN and ZnO were then set aside, as their barriers had been 0.6 to 1.2 eV off in separate checks of changing the contact, and on the other eleven it was 0.30 eV off, against 0.58 eV for predicting none, with barriers that were 0.16 eV too low on average, and nearly 0.4 eV on ZnS, ZnTe and CdTe. The difference between two contacts on one III–V crystal was worse than predicting none, and so was that between two nitrides or other such compounds on Si or Ge. On Ge, counting a later comparison, six of the seven contacts that were calculated under 0.35 eV measure 0.49 to 0.60. The ordered alloys, InAs, GaSb, AlSb, AlP, BP, BAs, BeTe, CdSe, the polar faces of CdS, compound contacts on any of these but Si and Ge, hole barriers, interface energies and the effect of changing the face are unchecked.", "properties": {"electron barrier": {"bar": "missed, with an error in a change of 0.42 eV, against a bar of 0.40 and 1.50 for predicting no change, once two partly finished cases are counted", "least_change_taken_as_resolved": "0.45 eV"}}, "failed": {"a barrier's change between two contacts on one III–V crystal": "an error in a change of 0.22 eV, against a bar of 0.40 and 0.17 for predicting no change", "a barrier's change between two nitrides or other such compounds on Si or Ge": "an error in a change of 0.36 eV, against a bar of 0.40 and 0.26 for predicting no change"}}, "notes": ["with one cell, the barrier is that of the arrangement found, and another search could give a different one", "arsenic's chemical potential is against its layers as r²SCAN relaxed them, which lie much further apart than in grey arsenic", "every interface is clean and at 0 K; the search lets the outer 3 to 4 Å of each crystal mix, which for a reactive metal can take up most or all of the contact, as that may be only 11 Å thick", "the search is short and can miss the lowest arrangement, and the barriers have no image lowering or band bending", "the k-mesh is shifted to leave out the zone's centre, so states at a band's very edge aren't sampled; a negative barrier means that the Fermi level lies in the band, and its size is rough", "VASP supplied the band edges' small steps from the k-mesh to the true extrema, and the spin–orbit shift"], "electron_barrier_eV": 1.29, "hole_barrier_eV": 0.47, "hse06_band_gap_eV": 1.76, "interface_energy_J_per_m2": 1.99, "interface_energy_with_no_reservoir_J_per_m2": 2.04, "values_are": "means over the cells", "cells_without_a_result": 0, "barrier_standard_error_eV": 0.22, "barrier_standard_error_is": "from the difference between a cell's two interfaces", "chemical_potentials_against_the_elements_eV": {"B": -0.1, "As": -0.1, "Nb": -2.06}, "cells": [{"contact_face": "(11-20)", "contact_strains_percent": [1.8, -5.5], "area_angstrom2": 68.7, "formula": "As54B128Nb35", "electron_barrier_eV": 1.29, "hole_barrier_eV": 0.47, "interface_energy_J_per_m2": 1.99, "rough_electron_barriers_at_the_semiconductors_upper_and_lower_faces_from_the_field_in_its_middle_eV": [1.07, 1.52], "k_mesh": [4, 4, 1], "largest_force_eV_per_angstrom": 0.09, "relaxation_settled": true, "thickest_mixed_layer_angstrom": 0.0, "contact_atoms": 107, "contact_atoms_over_3.6_angstrom_from_the_semiconductors": 66, "structure_from_the_learned_potential": {"lattice_angstrom": [[6.769, 0.0, 0.0], [0.0, 10.154, 0.0], [3.376, 3.383, 36.66]], "species": ["Nb", "Nb", "Nb", "Nb", "B", "B", "B", "B", "B", "B", "B", "B", "Nb", "Nb", "B", "B", "B", "B", "B", "B", "B", "B", "Nb", "Nb", "Nb", "Nb", "B", "B", "B", "B", "B", "B", "B", "B", "Nb", "Nb", "B", "B", "As", "As", "As", "As", "As", "As", "B", "B", "B", "B", "B", "B", "As", "As", "As", "As", "As", "As", "B", "B", "B", "B", "B", "B", "As", "As", "As", "As", "As", "As", "B", "B", "B", "B", "B", "B", "As", "As", "As", "As", "As", "As", "B", "B", "B", "B", "B", "B", "As", "As", "As", "As", "As", "As", "B", "B", "B", "B", "B", "B", "As", "As", "As", "As", "As", "As", "B", "B", "B", "B", "B", "B", "As", "As", "As", "As", "As", "As", "B", "B", "B", "B", "B", "B", "As", "As", "As", "As", "As", "As", "B", "B", "B", "B", "B", "B", "As", "As", "As", "As", "As", "As", "B", "B", "B", "B", "B", "B", "B", "B", "B", "B", "B", "B", "B", "B", "Nb", "Nb", "Nb", "B", "B", "B", "B", "Nb", "Nb", "Nb", "Nb", "B", "B", "B", "B", "B", "B", "B", "B", "Nb", "B", "Nb", "B", "B", "B", "Nb", "Nb", "Nb", "Nb", "Nb", "Nb", "B", "B", "B", "B", "B", "B", "B", "B", "Nb", "Nb", "Nb", "Nb", "B", "B", "B", "B", "B", "B", "B", "B", "Nb", "Nb", "Nb", "Nb", "B", "B", "B", "B", "B", "B", "B", "B"], "cartesian_positions_angstrom": [[3.391, 1.693, -14.568], [6.775, 1.699, -14.568], [3.391, 6.782, -14.538], [6.775, 6.765, -14.539], [5.095, 3.387, -14.563], [1.684, 3.387, -14.563], [5.069, 10.156, -14.562], [1.71, 10.157, -14.562], [1.712, 8.451, -14.551], [5.068, 8.451, -14.551], [5.097, 5.092, -14.551], [1.683, 5.092, -14.551], [3.391, 4.252, -13.109], [6.776, 9.294, -13.108], [5.066, 2.549, -12.997], [1.713, 2.549, -12.997], [5.096, 0.842, -12.997], [1.682, 0.842, -12.997], [1.683, 7.616, -12.956], [5.096, 7.615, -12.955], [1.71, 5.929, -12.957], [5.067, 5.929, -12.956], [3.39, 9.305, -12.914], [0.004, 4.242, -12.915], [3.389, 1.737, -11.491], [0.006, 1.655, -11.491], [1.633, 8.492, -11.468], [5.146, 8.492, -11.467], [1.76, 5.053, -11.469], [5.018, 5.053, -11.468], [4.988, 3.397, -11.448], [1.792, 3.398, -11.447], [5.175, 10.148, -11.446], [1.606, 10.148, -11.445], [0.003, 6.758, -11.288], [3.388, 6.785, -11.285], [3.387, 4.148, -10.73], [6.771, 9.385, -10.732], [3.386, 5.249, -8.985], [6.772, 8.294, -8.984], [3.387, 8.66, -8.953], [3.386, 1.187, -8.959], [6.77, 2.204, -8.961], [6.771, 4.882, -8.95], [5.077, 1.693, -7.8], [1.693, 1.694, -7.8], [1.702, 5.077, -7.788], [5.088, 8.464, -7.788], [5.067, 5.077, -7.787], [1.684, 8.465, -7.788], [1.694, 6.772, -6.591], [5.078, 6.771, -6.591], [1.751, 3.383, -6.584], [5.135, 0.006, -6.583], [5.02, 3.382, -6.584], [1.636, 0.006, -6.584], [3.385, 0.015, -5.418], [3.385, 3.394, -5.344], [3.385, 6.773, -5.388], [0.0, -0.006, -5.344], [0.0, 3.372, -5.418], [0.0, 6.768, -5.388], [3.385, 1.69, -4.187], [3.385, 5.089, -4.178], [3.385, 8.473, -4.202], [0.0, 1.698, -4.187], [0.001, 5.068, -4.202], [0.0, 8.452, -4.178], [5.077, 8.461, -2.992], [5.077, 1.692, -2.992], [5.077, 5.077, -2.992], [1.692, 8.461, -2.992], [1.692, 1.692, -2.992], [1.692, 5.077, -2.992], [5.077, 0.0, -1.795], [5.077, 3.384, -1.795], [5.077, 6.769, -1.795], [1.692, 0.0, -1.795], [1.692, 3.384, -1.795], [1.692, 6.769, -1.795], [0.0, 6.769, -0.598], [0.0, 0.0, -0.598], [0.0, 3.384, -0.598], [3.384, 6.769, -0.598], [3.384, 0.0, -0.598], [3.384, 3.384, -0.598], [0.0, 8.461, 0.598], [0.0, 1.692, 0.598], [0.0, 5.077, 0.598], [3.384, 8.461, 0.598], [3.384, 1.692, 0.598], [3.384, 5.077, 0.598], [1.692, 5.077, 1.795], [1.692, 8.461, 1.795], [1.692, 1.692, 1.795], [5.077, 5.077, 1.795], [5.077, 8.461, 1.795], [5.077, 1.692, 1.795], [1.692, 6.769, 2.992], [1.692, 0.0, 2.992], [1.692, 3.384, 2.992], [5.077, 6.769, 2.992], [5.077, 0.0, 2.992], [5.077, 3.384, 2.992], [3.384, 3.402, 4.184], [3.384, 6.748, 4.185], [3.384, -0.002, 4.193], [-0.001, 3.402, 4.185], [-0.0, 6.749, 4.185], [-0.001, -0.002, 4.194], [3.384, 5.075, 5.424], [3.384, 8.426, 5.362], [3.384, 1.725, 5.362], [-0.0, 5.075, 5.425], [-0.0, 8.425, 5.365], [0.0, 1.725, 5.365], [5.074, 1.732, 6.548], [1.693, 1.732, 6.548], [5.074, 8.417, 6.548], [1.693, 8.417, 6.548], [5.076, 5.073, 6.644], [1.691, 5.074, 6.644], [1.691, 10.151, 7.622], [5.076, 10.151, 7.621], [5.071, 6.775, 7.856], [5.072, 3.374, 7.858], [1.697, 3.374, 7.858], [1.696, 6.774, 7.857], [3.383, 10.149, 8.742], [6.767, 10.149, 8.746], [6.767, 6.779, 9.084], [6.769, 3.368, 9.085], [3.383, 6.76, 9.101], [3.384, 3.387, 9.104], [3.384, 1.531, 10.063], [3.384, 8.615, 10.064], [6.769, 1.53, 10.072], [6.769, 8.616, 10.073], [6.768, 5.075, 10.308], [3.384, 5.074, 10.39], [1.692, 0.957, 11.208], [5.072, 0.958, 11.208], [1.692, 9.189, 11.209], [5.072, 9.188, 11.209], [4.997, 5.074, 11.633], [1.771, 5.076, 11.637], [5.059, 1.827, 12.728], [1.703, 1.826, 12.728], [1.703, 8.327, 12.73], [5.06, 8.326, 12.73], [1.752, 6.616, 12.788], [5.01, 6.615, 12.788], [5.011, 3.538, 12.79], [1.75, 3.538, 12.789], [3.381, 0.003, 12.798], [6.764, 0.003, 12.798], [6.766, 5.077, 13.002], [5.07, 9.282, 14.264], [1.69, 9.282, 14.264], [1.69, 0.872, 14.265], [5.07, 0.872, 14.266], [6.765, 7.589, 14.315], [6.766, 2.568, 14.315], [3.381, 2.572, 14.316], [3.381, 7.584, 14.315], [5.03, 4.234, 14.383], [5.029, 5.92, 14.384], [1.733, 4.234, 14.384], [1.734, 5.92, 14.383], [5.072, 8.472, 15.865], [1.688, 8.472, 15.866], [5.072, 1.683, 15.865], [1.688, 1.683, 15.865], [3.382, 0.001, 15.836], [5.077, 3.383, 15.901], [6.766, 0.001, 15.845], [5.076, 6.771, 15.901], [1.684, 6.771, 15.901], [1.684, 3.383, 15.902], [3.381, 5.079, 15.927], [6.766, 5.078, 15.947], [3.382, 2.533, 17.427], [3.382, 7.624, 17.427], [6.766, 2.529, 17.434], [6.766, 7.629, 17.434], [5.073, 4.224, 17.455], [5.072, 9.308, 17.425], [1.688, 4.224, 17.456], [1.689, 9.307, 17.425], [5.074, 5.931, 17.456], [5.072, 0.847, 17.426], [1.687, 5.931, 17.456], [1.69, 0.847, 17.426], [3.382, 0.0, 18.993], [3.382, 5.081, 18.991], [6.766, 0.005, 18.994], [6.766, 5.077, 19.005], [5.072, 1.684, 18.991], [5.073, 6.771, 18.998], [1.69, 1.684, 18.991], [1.688, 6.771, 18.998], [5.073, 3.384, 18.999], [5.072, 8.47, 18.992], [1.688, 3.384, 18.999], [1.69, 8.47, 18.992], [3.382, 7.624, 20.557], [3.382, 2.536, 20.541], [6.767, 7.624, 20.542], [6.767, 2.535, 20.558], [5.074, 9.307, 20.551], [5.072, 4.226, 20.547], [1.689, 9.306, 20.55], [1.69, 4.226, 20.547], [5.072, 0.848, 20.551], [5.072, 5.929, 20.547], [1.69, 0.848, 20.551], [1.689, 5.929, 20.547]]}, "structure_relaxed_in_r2scan": {"lattice_angstrom": [[6.769, 0.0, 0.0], [0.0, 10.154, 0.0], [3.379, 3.384, 36.679]], "species": ["Nb", "Nb", "Nb", "Nb", "B", "B", "B", "B", "B", "B", "B", "B", "Nb", "Nb", "B", "B", "B", "B", "B", "B", "B", "B", "Nb", "Nb", "Nb", "Nb", "B", "B", "B", "B", "B", "B", "B", "B", "Nb", "Nb", "B", "B", "As", "As", "As", "As", "As", "As", "B", "B", "B", "B", "B", "B", "As", "As", "As", "As", "As", "As", "B", "B", "B", "B", "B", "B", "As", "As", "As", "As", "As", "As", "B", "B", "B", "B", "B", "B", "As", "As", "As", "As", "As", "As", "B", "B", "B", "B", "B", "B", "As", "As", "As", "As", "As", "As", "B", "B", "B", "B", "B", "B", "As", "As", "As", "As", "As", "As", "B", "B", "B", "B", "B", "B", "As", "As", "As", "As", "As", "As", "B", "B", "B", "B", "B", "B", "As", "As", "As", "As", "As", "As", "B", "B", "B", "B", "B", "B", "As", "As", "As", "As", "As", "As", "B", "B", "B", "B", "B", "B", "B", "B", "B", "B", "B", "B", "B", "B", "Nb", "Nb", "Nb", "B", "B", "B", "B", "Nb", "Nb", "Nb", "Nb", "B", "B", "B", "B", "B", "B", "B", "B", "Nb", "B", "Nb", "B", "B", "B", "Nb", "Nb", "Nb", "Nb", "Nb", "Nb", "B", "B", "B", "B", "B", "B", "B", "B", "Nb", "Nb", "Nb", "Nb", "B", "B", "B", "B", "B", "B", "B", "B", "Nb", "Nb", "Nb", "Nb", "B", "B", "B", "B", "B", "B", "B", "B"], "cartesian_positions_angstrom": [[3.387, 1.686, -14.579], [6.771, 1.7, -14.586], [3.387, 6.779, -14.567], [6.772, 6.756, -14.579], [5.093, 3.387, -14.559], [1.681, 3.387, -14.558], [5.066, 10.152, -14.561], [1.708, 10.152, -14.561], [1.71, 8.452, -14.555], [5.064, 8.452, -14.555], [5.092, 5.086, -14.555], [1.682, 5.086, -14.555], [3.387, 4.258, -13.112], [6.771, 9.284, -13.12], [5.063, 2.54, -12.99], [1.71, 2.54, -12.99], [5.099, 0.846, -12.993], [1.675, 0.846, -12.992], [1.677, 7.608, -12.955], [5.096, 7.608, -12.956], [1.713, 5.931, -12.953], [5.061, 5.931, -12.954], [3.387, 9.311, -12.939], [0.002, 4.227, -12.94], [3.387, 1.725, -11.499], [0.002, 1.656, -11.498], [1.64, 8.478, -11.453], [5.134, 8.478, -11.453], [1.748, 5.061, -11.451], [5.026, 5.061, -11.451], [4.969, 3.398, -11.427], [1.804, 3.398, -11.427], [5.189, 10.139, -11.43], [1.585, 10.14, -11.43], [0.002, 6.732, -11.272], [3.386, 6.807, -11.273], [3.386, 4.01, -10.686], [6.772, 9.513, -10.695], [3.386, 5.213, -9.005], [6.77, 8.318, -9.005], [3.386, 8.668, -8.953], [3.385, 1.212, -8.947], [6.77, 2.175, -8.946], [6.77, 4.867, -8.951], [5.077, 1.692, -7.807], [1.693, 1.692, -7.807], [1.699, 5.067, -7.792], [5.083, 8.47, -7.794], [5.072, 5.067, -7.792], [1.688, 8.47, -7.793], [1.693, 6.769, -6.601], [5.077, 6.769, -6.601], [1.749, 3.381, -6.582], [5.133, 0.003, -6.583], [5.021, 3.381, -6.583], [1.637, 0.002, -6.583], [3.385, 0.012, -5.42], [3.385, 3.39, -5.346], [3.385, 6.772, -5.395], [0.0, -0.006, -5.346], [0.0, 3.373, -5.42], [0.0, 6.766, -5.396], [3.385, 1.687, -4.188], [3.385, 5.088, -4.182], [3.385, 8.47, -4.205], [0.0, 1.697, -4.188], [0.0, 5.068, -4.205], [0.0, 8.45, -4.182], [5.077, 8.461, -2.992], [5.077, 1.692, -2.992], [5.077, 5.077, -2.992], [1.692, 8.461, -2.992], [1.692, 1.692, -2.992], [1.692, 5.077, -2.992], [5.077, 0.0, -1.795], [5.077, 3.384, -1.795], [5.077, 6.769, -1.795], [1.692, 0.0, -1.795], [1.692, 3.384, -1.795], [1.692, 6.769, -1.795], [0.0, 6.769, -0.598], [0.0, 0.0, -0.598], [0.0, 3.384, -0.598], [3.384, 6.769, -0.598], [3.384, 0.0, -0.598], [3.384, 3.384, -0.598], [0.0, 8.461, 0.598], [0.0, 1.692, 0.598], [0.0, 5.077, 0.598], [3.384, 8.461, 0.598], [3.384, 1.692, 0.598], [3.384, 5.077, 0.598], [1.692, 5.077, 1.795], [1.692, 8.461, 1.795], [1.692, 1.692, 1.795], [5.077, 5.077, 1.795], [5.077, 8.461, 1.795], [5.077, 1.692, 1.795], [1.692, 6.769, 2.992], [1.692, 0.0, 2.992], [1.692, 3.384, 2.992], [5.077, 6.769, 2.992], [5.077, 0.0, 2.992], [5.077, 3.384, 2.992], [3.384, 3.4, 4.186], [3.384, 6.754, 4.186], [3.384, -0.0, 4.192], [-0.0, 3.4, 4.186], [-0.0, 6.753, 4.186], [-0.0, -0.0, 4.196], [3.384, 5.076, 5.42], [3.384, 8.432, 5.367], [3.384, 1.721, 5.366], [-0.0, 5.076, 5.42], [-0.001, 8.428, 5.37], [-0.001, 1.724, 5.37], [5.073, 1.729, 6.553], [1.694, 1.729, 6.553], [5.073, 8.423, 6.553], [1.694, 8.423, 6.553], [5.076, 5.076, 6.64], [1.692, 5.076, 6.64], [1.692, 10.153, 7.641], [5.075, 10.153, 7.641], [5.071, 6.775, 7.85], [5.071, 3.377, 7.85], [1.696, 3.377, 7.85], [1.696, 6.775, 7.85], [3.383, 10.152, 8.762], [6.768, 10.153, 8.762], [6.768, 6.784, 9.073], [6.768, 3.369, 9.073], [3.383, 6.765, 9.097], [3.383, 3.386, 9.097], [3.383, 1.541, 10.082], [3.383, 8.609, 10.083], [6.768, 1.54, 10.086], [6.768, 8.613, 10.085], [6.767, 5.076, 10.282], [3.383, 5.075, 10.375], [1.694, 0.939, 11.202], [5.072, 0.939, 11.202], [1.693, 9.212, 11.202], [5.072, 9.212, 11.202], [5.01, 5.076, 11.616], [1.755, 5.076, 11.616], [5.065, 1.816, 12.732], [1.7, 1.815, 12.732], [1.702, 8.334, 12.732], [5.062, 8.334, 12.732], [1.738, 6.615, 12.816], [5.026, 6.615, 12.816], [5.027, 3.534, 12.815], [1.738, 3.534, 12.815], [3.382, -0.003, 12.826], [6.766, -0.003, 12.833], [6.767, 5.076, 13.013], [5.076, 9.282, 14.285], [1.688, 9.282, 14.285], [1.688, 0.867, 14.285], [5.076, 0.867, 14.285], [6.766, 7.598, 14.307], [6.766, 2.551, 14.313], [3.382, 2.579, 14.305], [3.382, 7.573, 14.308], [5.024, 4.234, 14.397], [5.023, 5.916, 14.398], [1.74, 4.234, 14.398], [1.741, 5.916, 14.398], [5.076, 8.47, 15.877], [1.687, 8.47, 15.877], [5.076, 1.68, 15.876], [1.688, 1.679, 15.876], [3.382, -0.004, 15.816], [5.077, 3.384, 15.918], [6.766, 0.001, 15.845], [5.076, 6.768, 15.917], [1.688, 6.768, 15.917], [1.687, 3.384, 15.918], [3.382, 5.074, 15.942], [6.766, 5.08, 15.949], [3.382, 2.525, 17.428], [3.382, 7.622, 17.45], [6.766, 2.535, 17.47], [6.766, 7.626, 17.446], [5.078, 4.22, 17.466], [5.074, 9.305, 17.435], [1.685, 4.22, 17.466], [1.69, 9.305, 17.435], [5.088, 5.932, 17.465], [5.066, 0.846, 17.434], [1.676, 5.932, 17.465], [1.698, 0.846, 17.434], [3.382, -0.004, 19.033], [3.382, 5.072, 19.01], [6.766, 0.002, 19.026], [6.766, 5.08, 19.05], [5.068, 1.682, 18.998], [5.073, 6.77, 19.006], [1.696, 1.682, 18.998], [1.691, 6.77, 19.006], [5.074, 3.383, 19.005], [5.072, 8.469, 19.0], [1.69, 3.383, 19.005], [1.692, 8.469, 19.0], [3.382, 7.626, 20.593], [3.382, 2.525, 20.564], [6.766, 7.629, 20.567], [6.766, 2.532, 20.596], [5.081, 9.303, 20.566], [5.068, 4.227, 20.558], [1.682, 9.303, 20.566], [1.696, 4.227, 20.558], [5.076, 0.85, 20.565], [5.078, 5.926, 20.558], [1.688, 0.85, 20.565], [1.685, 5.926, 20.558]]}}], "run_times": ["structure search with the learned potential PET-MAD (217 atoms): 1,182 s on 16 vCPUs (AMD EPYC).", "r²SCAN relaxation in our DFT code (217 atoms): 304 s on 16 vCPUs (Intel Xeon).", "r²SCAN single point in our DFT code (217 atoms): 860 s on 16 vCPUs (AMD EPYC)."]}